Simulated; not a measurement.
{"formula": "In4SeS5", "space_group": "Pmmn", "property": "electric field gradients and quadrupole couplings", "method": {"name": "r²SCAN+rVV10", "program": "dft", "known_error": "In our tests on 74 crystals, 83 quadrupole couplings of various elements lay typically 10% from the measured ones, and within 25% four times in five, though small ones can be far off."}, "notes": ["The gradients are for atoms at rest. Vzz is the tensor's principal value of largest size. A coupling is the size of eQVzz/h, for the isotope's tabulated quadrupole moment Q (Stone, IAEA, INDC(NDS)-0833, 2021). A site's number counts its element's sites in the structure's order.", "Spin–orbit coupling is left out, which can move the gradients at and beside In. In our tests it moved some heavy elements' by next to nothing, and Bi's in Bi₂Se₃ by over half."], "caution": "The crystal's structure or ground state is in some doubt; see the notes after the results.", "values": {"sites": {"In1": {"Vzz_1e21_V_per_m2": 15.1, "asymmetry": 0.3, "Vzz_axis": "towards a neighbouring S", "isotope": "115In", "quadrupole_coupling_size_MHz": 282, "highest_NQR_line_MHz": 46.7}, "In2": {"Vzz_1e21_V_per_m2": -5.94, "asymmetry": 0.05, "Vzz_axis": "at 51° to its shortest bond (to S)", "isotope": "115In", "quadrupole_coupling_size_MHz": 111, "highest_NQR_line_MHz": 18.5}, "Se": {"Vzz_1e21_V_per_m2": -18.8, "asymmetry": 0.25}, "S1": {"Vzz_1e21_V_per_m2": -4.99, "asymmetry": 0.16, "isotope": "33S", "quadrupole_coupling_size_MHz": 8.37, "highest_NQR_line_MHz": 4.2}, "S2": {"Vzz_1e21_V_per_m2": -12.7, "asymmetry": 0.26, "isotope": "33S", "quadrupole_coupling_size_MHz": 21.3, "highest_NQR_line_MHz": 10.8}}}, "structure": {"origin_choice": 2, "cell": {"a": 7.76, "b": 10.235, "c": 6.12}, "sites": [["In", "4e", 0.25, 0.5095, 0.0135], ["In", "4f", 0.0015, 0.25, 0.5058], ["Se", "2a", 0.25, 0.25, 0.7854], ["S", "2b", 0.25, 0.75, 0.2382], ["S", "8g", 0.004, 0.5639, 0.7522]], "relaxed_in": "r²SCAN+rVV10", "starting_structure": "a calculated one from the Alexandria database"}, "ground_state": {"method": "r²SCAN+rVV10", "program": "dft", "energy_above_hull_meV_per_atom": 69, "magnetic_order": "none"}, "notes_on_the_results": {"notes": ["By Löwdin's projections, In1's p orbital along the axis of Vzz holds 0.48 electrons, and the two across it 0.53 each on average; In2's p orbital along the axis of Vzz holds 0.54 electrons, and the two across it 0.49 each on average. These counts move charge from anions to cations, so they compare only between sites with like neighbours, and to about 0.03 electron. In our tests an imbalance of under 0.2 electron followed the gradient poorly.", "The remaining notes are on the crystal's structure and ground state.", "At its size, the gap in r²SCAN+rVV10 is typically 20 to 40% too narrow, by our tests, and can be under half the real one."]}, "run_times": {"this_property": ["r²SCAN+rVV10 single point with electric field gradients (20 atoms, 72 k-points): 8 s on 16 vCPUs (AMD EPYC).", "r²SCAN+rVV10 single point (20 atoms, 72 k-points): 13 s on 16 vCPUs (AMD EPYC).", "Together these used 5.6 vCPU-minutes."]}}